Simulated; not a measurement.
{"formula": "Gd2O2IBr", "space_group": "P4mm", "property": "orbital make-up of the electronic states", "method": {"name": "r²SCAN+rVV10, with Löwdin's projections of the states", "program": "our DFT code", "known_error": "In our tests on 61 crystals, our DFT code and VASP agreed within 0.05 eV on a centre and 1 point on a share nine times in ten, but another choice of orbitals often changes a share by 10 to 60% of itself, and typically moves a centre by 0.1 eV, or by 0.3 for an early metal's d and 0.7 for a metal's p."}, "notes": ["Our DFT code projects the states on free atoms' orbitals, made orthogonal by Löwdin's method, and our own script averages over energy, so counts and shares are approximate.", "A shell's centre is the mean energy of the middle 80% of its filled states, over all its element's atoms, and its marks are the means around their 10% and 90% points. Its count includes its share of the bonds, so a formally empty shell has one too.", "What a shell has below the lowest energy that is counted, as in the 2s bands of N, O and F, is left out, so its count can be short.", "r²SCAN puts Gd's filled 4f states about 3 eV too high, and its empty ones too low.", "Energies are from the valence-band top, and states are counted down to −12 eV. A shell may have gaps between its marks, so its centre is a mean and needn't be a level. Weight in a distant band can pull a mark far out, and the centre too.", "The shares of the highest filled and the lowest empty state are means over any states that are degenerate with them. Those within 0.3 eV can differ, since a flatter band nearby can outweigh that state.", "The rest of the states lies in shells that aren't named, such as most elements' outer s, or in no orbital, as between the atoms. Most metals' empty p shells aren't projected on, so their neighbours' counts and shares take in part of that weight.", "The d shell of Gd is wide enough to take in part of the neighbours' states, so its weight in the filled states can be too high.", "These states are calculated without spin–orbit coupling, which would split Br 4p, Gd 4f and I 5p.", "The remaining notes are on the crystal's structure and ground state.", "The gap in r²SCAN+rVV10 is typically 20 to 30% too narrow, by our tests.", "With spin–orbit coupling a gap in r²SCAN+rVV10 is usually too narrow, so it needn't be nearer the real one than the gap without.", "r²SCAN+rVV10 can choose the wrong magnetic order, or give one to a crystal that really has none."], "caution": "The crystal's structure or ground state is in some doubt; see the notes after the results.", "values": {"filled_shells": {"Gd 5d": {"electrons_per_atom": 1.3, "centre_eV": -3.02, "lower_mark_eV": -4.8, "upper_mark_eV": -1.4}, "Gd 4f": {"electrons_per_atom": 7.1, "centre_eV": -3.33, "lower_mark_eV": -3.7, "upper_mark_eV": -2.7}, "O 2p": {"electrons_per_atom": 4.8, "centre_eV": -2.69, "lower_mark_eV": -4.0, "upper_mark_eV": -1.2}, "I 5p": {"electrons_per_atom": 5.3, "centre_eV": -1.41, "lower_mark_eV": -3.0, "upper_mark_eV": -0.3}, "Br 4p": {"electrons_per_atom": 5.4, "centre_eV": -2.08, "lower_mark_eV": -3.4, "upper_mark_eV": -1.1}}, "shares_within_0.3_eV_of_the_valence_band_top_percent": {"I 5p": 85, "O 2p": 6, "Gd 5d": 4, "Br 4p": 2, "Gd 4f": 1, "the rest": 1}, "shares_within_0.3_eV_of_the_conduction_band_bottom_percent": {"Gd 4f": 95, "Gd 5d": 3, "the rest": 1}, "shares_of_the_highest_filled_state_percent": {"I 5p": 88, "Gd 5d": 7, "O 2p": 3, "Gd 4f": 1, "the rest": 1}, "shares_of_the_lowest_empty_state_percent": {"Gd 4f": 84, "Gd 5d": 12, "the rest": 4}}, "structure": {"cell": {"a": 3.922, "c": 8.688}, "sites": [["Gd", "1a", 0, 0, 0], ["Gd", "1b", 0.5, 0.5, 0.2627], ["O", "2c", 0.5, 0, 0.1321], ["I", "1a", 0, 0, 0.4798], ["Br", "1b", 0.5, 0.5, 0.817]], "relaxed_in": "r²SCAN+rVV10", "starting_structure": "a calculated one, made by putting other elements into a structure from the Materials Project or the Crystallography Open Database and relaxing it with the learned potential PET-OMat"}, "ground_state": {"method": "r²SCAN+rVV10", "program": "our DFT code", "energy_above_hull_meV_per_atom": 5, "magnetic_order": "ferrimagnetic", "kind_of_order_is_decided_in_this_method": false}, "notes_on_the_results": {"notes": ["The remaining notes are on the crystal's structure and ground state.", "The magnetic order is undecided, since the lowest states are too close to rank with confidence. Its opposed Gd moments are equal, as in an antiferromagnet, and it counts as ferrimagnetic only because no symmetry relates their sites."]}, "run_times": {"this_property": ["Our DFT code, r²SCAN+rVV10 single point with density of states (6 atoms, 147 k-points, 1,372-point k-mesh for the density of states, spin-polarised): 28 s on 16 vCPUs (Intel Xeon)."]}}